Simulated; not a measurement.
{"formula": "HfZrBiAs", "space_group": "P-6m2", "property": "plasma frequency and Fermi velocity", "method": {"name": "r²SCAN", "program": "The DFT code and BoltzTraP2 26.3.1", "known_error": "In our tests on 28 metals, its plasma frequencies missed the measured ones by 13% in the median and were mostly too high, most of all in the magnets Fe and FeSn, at 1.7 and 2.6 times the measured."}, "notes": ["BoltzTraP2 interpolated the bands from 1600 irreducible k-points. The sums over the Fermi surface are at 300 K, without spin–orbit coupling. The plasma frequency is Drude's, unscreened. All electrons are taken to have one mean free path λ, which isn't calculated. Correlations that make electrons heavier are left out."], "values": {"plasma_frequency_eV": 2.29, "rms_fermi_velocity_1e5_m_per_s": 4.15, "resistivity_times_mean_free_path_1e-16_ohm_m2": 43.0, "lowest_plasma_frequency_eV": 2.0, "highest_plasma_frequency_eV": 2.42, "resistivity_times_mean_free_path_along_best_axis_1e-16_ohm_m2": 38.3, "resistivity_times_mean_free_path_along_worst_axis_1e-16_ohm_m2": 56.9}, "structure": {"cell": {"a": 3.953, "c": 13.462}, "sites": [["Hf", "2g", 0, 0, 0.3547], ["Zr", "2h", "1/3", "2/3", 0.1481], ["Bi", "1a", 0, 0, 0], ["Bi", "1d", "1/3", "2/3", 0.5], ["As", "2i", "2/3", "1/3", 0.2538]], "relaxed_in": "r²SCAN", "starting_structure": "a calculated one from the Open Quantum Materials Database"}, "ground_state": {"method": "r²SCAN", "program": "dft", "energy_above_hull_meV_per_atom": 0, "magnetic_order": "none"}, "notes_on_the_results": {"notes": ["The plasma frequency is 2.42 eV in the ab plane and 2.00 along c, with a root mean square of 2.29. On their own k-mesh, these sums have 0.27 states per eV and atom at the Fermi level.", "The resistivity times λ is 38.3 × 10⁻¹⁶ Ω m² in the ab plane and 56.9 along c, with a harmonic mean of 43.0."]}, "run_times": {"this_property": ["r²SCAN single point with band energies, 2 runs (8 atoms, 300 k-points): 27 s (bands at 57 k-points) and 35 s (bands at 99 k-points) on 4 vCPUs (AMD EPYC).", "r²SCAN single point with band energies, 7 runs (8 atoms, 300 k-points): from 18 s (bands at 224 k-points) to 58 s (bands at 1,600 k-points) on 16 vCPUs (AMD EPYC), summing to 3.5 min.", "BoltzTraP2, band interpolation and Boltzmann transport, 5 runs (8 atoms): from 5 s (8 bands, 224 irreducible k-points) to 34 s (9 bands, 1,600 irreducible k-points) on 4 vCPUs (AMD EPYC), summing to 57 s.", "Together these used 64 vCPU-minutes."]}}